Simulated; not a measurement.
{"formula": "Li4FeN2", "space_group": "P-1", "property": "phonon spectrum", "method": {"name": "harmonic phonons by finite displacements in r²SCAN", "program": "The DFT code for the forces and phonopy 4.13 for the interpolation, with our own scripts for the force constants and sums", "known_error": "In our tests of r²SCAN on magnetic insulators, mostly with a U, the highest optical frequency at Γ, without any longitudinal shift, was typically 1% from the measured one and at worst 35% (17 crystals), and the entropy, which lacks the spins' part, up to 22% too low (4)."}, "notes": ["The force constants are from frozen waves at 8 distinct wavevectors, on a superlattice that is at least 10 Å across.", "The LO–TO splitting is from Born charges and ε∞ found by perturbation theory with PBEsol+U, on the crystal as relaxed in PBEsol+U, with a U of 3.5 eV on Fe, so the longitudinal modes and the highest frequency are less sure than the rest.", "The optical frequencies at Γ are without the shift of the longitudinal modes.", "The sums over the modes are given whether or not the crystal survives to each temperature, and leave out anharmonicity, thermal expansion and the spins' part.", "An instability between the calculated wavevectors could be missed, as could a weak one to a uniform strain.", "The Debye temperature is that of a Debye spectrum with the same mean frequency, and can lie far from the usual one, which rests on the sound waves.", "The dispersion's lines are in the reciprocal axes of the conventional cell, and run from Γ up to the wave that doubles the primitive cell. A point with * is interpolated, which is least sure for the lowest branches, and can make a real mode imaginary. At ζ = 0 the longitudinal modes have their shift for that direction.", "Wavevectors q are in the reciprocal axes of the conventional cell.", "The remaining notes are on the crystal's structure and ground state.", "r²SCAN can choose the wrong magnetic order, or give one to a crystal that really has none.", "r²SCAN puts the magnetic metals Cr, Fe and Co too low in energy beside many of their compounds, so this crystal's energy above the hull may be too high."], "caution": "The crystal's structure or ground state is in some doubt; see the notes after the results.", "values": {"has_imaginary_modes": false, "highest_frequency_cm-1": 811, "optical_frequencies_at_gamma_cm-1": [118, 154, 182, 187, 199, 216, 224, 228, 252, 261, 274, 296, 299, 300, 311, 335, 335, 340, 355, 393, 399, 406, 431, 447, 449, 460, 472, 492, 501, 527, 545, 559, 575, 580, 594, 705, 715, 751, 764], "highest_longitudinal_frequency_at_gamma_cm-1": 808, "frequencies_at_zone_boundary_cm-1": {"q = (0, 1/2, 0)": [41, 114, 139, 149, 161, 188, 195, 206, 219, 229, 232, 236, 253, 272, 278, 280, 286, 307, 325, 327, 355, 360, 363, 391, 421, 443, 458, 462, 469, 478, 485, 504, 526, 544, 565, 581, 583, 594, 708, 728, 781, 781], "q = (1/2, 1/2, 0)": [46, 108, 148, 149, 170, 183, 192, 206, 209, 228, 231, 242, 246, 249, 263, 269, 284, 315, 326, 333, 345, 350, 361, 399, 425, 436, 461, 462, 469, 474, 477, 531, 543, 551, 567, 568, 584, 598, 711, 713, 753, 773], "q = (0, 0, 1/2)": [68, 90, 98, 140, 145, 154, 188, 197, 217, 230, 232, 243, 268, 270, 274, 284, 293, 304, 351, 355, 367, 378, 381, 386, 410, 416, 435, 465, 470, 478, 488, 504, 529, 551, 568, 575, 590, 595, 717, 741, 758, 764], "q = (1/2, 1/2, 1/2)": [82, 120, 146, 149, 157, 164, 182, 201, 209, 230, 237, 244, 263, 269, 271, 284, 298, 300, 306, 338, 349, 368, 393, 396, 401, 428, 431, 463, 464, 470, 495, 498, 545, 551, 560, 576, 579, 616, 710, 716, 756, 773], "q = (0, 1/2, 1/2)": [88, 105, 112, 147, 148, 154, 188, 218, 228, 232, 233, 262, 265, 273, 280, 288, 294, 308, 318, 347, 362, 372, 377, 395, 408, 417, 428, 451, 465, 466, 493, 504, 530, 549, 562, 575, 575, 604, 705, 751, 764, 784], "q = (1/2, 0, 1/2)": [105, 112, 132, 165, 171, 180, 182, 196, 202, 212, 222, 234, 260, 265, 269, 279, 285, 291, 344, 353, 361, 370, 380, 401, 412, 419, 447, 453, 458, 475, 485, 504, 534, 547, 556, 568, 578, 596, 710, 743, 770, 802], "q = (1/2, 0, 0)": [109, 111, 117, 123, 137, 166, 186, 189, 209, 216, 226, 243, 262, 268, 284, 287, 311, 316, 328, 338, 350, 366, 372, 393, 415, 420, 445, 448, 465, 488, 493, 510, 521, 543, 566, 577, 579, 594, 706, 726, 787, 793]}, "dispersion_cm-1": {"(ζ, 0, 0)": {"ζ = 0": [0, 0, 0, 118, 155, 182, 187, 199, 217, 224, 228, 252, 263, 274, 298, 299, 300, 311, 335, 338, 340, 356, 393, 399, 406, 431, 447, 454, 461, 472, 501, 503, 527, 545, 573, 575, 587, 594, 715, 726, 764, 804], "ζ = 1/4*": [53, 60, 108, 122, 147, 171, 181, 205, 215, 219, 220, 249, 259, 273, 293, 295, 304, 312, 330, 334, 344, 358, 393, 394, 411, 427, 444, 456, 461, 478, 498, 506, 525, 543, 566, 576, 582, 596, 709, 724, 781, 796], "ζ = 1/2": [109, 111, 117, 123, 137, 166, 186, 189, 209, 216, 226, 243, 262, 268, 284, 287, 311, 316, 328, 338, 350, 366, 372, 393, 415, 420, 445, 448, 465, 488, 493, 510, 521, 543, 566, 577, 579, 594, 706, 726, 787, 793]}, "(0, ζ, 0)": {"ζ = 0": [0, 0, 0, 118, 159, 182, 187, 199, 218, 224, 235, 252, 261, 274, 299, 299, 303, 311, 335, 338, 340, 358, 393, 399, 421, 431, 447, 451, 465, 472, 492, 503, 527, 545, 572, 575, 594, 600, 715, 722, 764, 783], "ζ = 1/4*": [32, 72, 99, 131, 163, 174, 194, 210, 214, 224, 233, 253, 262, 267, 280, 292, 296, 310, 327, 337, 350, 357, 381, 392, 423, 436, 452, 457, 472, 474, 491, 498, 526, 544, 567, 579, 591, 596, 711, 725, 771, 784], "ζ = 1/2": [41, 114, 139, 149, 161, 188, 195, 206, 219, 229, 232, 236, 253, 272, 278, 280, 286, 307, 325, 327, 355, 360, 363, 391, 421, 443, 458, 462, 469, 478, 485, 504, 526, 544, 565, 581, 583, 594, 708, 728, 781, 781]}, "(0, 0, ζ)": {"ζ = 0": [0, 0, 0, 118, 155, 182, 187, 199, 217, 224, 230, 252, 265, 274, 297, 299, 304, 311, 335, 340, 342, 356, 393, 399, 407, 431, 447, 449, 472, 475, 492, 517, 527, 545, 572, 575, 584, 594, 715, 738, 751, 764], "ζ = 1/4*": [43, 60, 91, 111, 146, 173, 187, 201, 218, 230, 235, 251, 258, 270, 275, 291, 304, 315, 340, 347, 354, 367, 389, 398, 402, 427, 434, 464, 467, 478, 493, 507, 529, 549, 569, 576, 587, 595, 716, 740, 754, 764], "ζ = 1/2": [68, 90, 98, 140, 145, 154, 188, 197, 217, 230, 232, 243, 268, 270, 274, 284, 293, 304, 351, 355, 367, 378, 381, 386, 410, 416, 435, 465, 470, 478, 488, 504, 529, 551, 568, 575, 590, 595, 717, 741, 758, 764]}}, "density_of_states": {"bin_width_cm-1": 50, "percent_of_modes": [0, 3, 6, 8, 10, 12, 8, 9, 7, 10, 7, 9, 1, 0, 5, 5, 0]}, "mean_frequency_cm-1": 380, "mean_frequency_by_element_cm-1": {"Li": 389, "Fe": 229, "N": 439}, "debye_temperature_of_the_mean_frequency_K": 730, "widest_gap_cm-1": 87, "branch_groups": [{"branches": 38, "range_cm-1": [0, 616], "kinetic_energy_percent": {"Li": 63, "N": 23, "Fe": 14}}, {"branches": 4, "range_cm-1": [703, 811], "kinetic_energy_percent": {"N": 81, "Fe": 14}}], "zero_point_energy_meV_per_atom": 70.8, "vibrational_free_energy_meV_per_atom": {"50 K": 71, "100 K": 70, "200 K": 63, "298 K": 49, "600 K": -30, "1000 K": -188}, "vibrational_entropy_J_per_K_mol_atoms": {"50 K": 0.7, "100 K": 3.3, "200 K": 10.4, "298 K": 17.0, "600 K": 31.8, "1000 K": 43.9}, "isochoric_heat_capacity_J_per_K_mol_atoms": {"50 K": 1.8, "100 K": 6.4, "200 K": 14.3, "298 K": 18.6, "600 K": 23.0, "1000 K": 24.2}, "isochoric_specific_heat_at_298_K_J_per_g_K": 1.17, "mean_on_site_force_constant_N_per_m": {"Li": 70, "Fe": 285, "N": 198}, "rms_displacement_along_one_axis_at_298_K_Å": {"Li": 0.129, "Fe": 0.094, "N": 0.102}, "rms_displacement_along_one_axis_at_0_K_Å": {"Li": 0.087, "Fe": 0.045, "N": 0.062}, "rms_displacement_by_axis_at_298_K_Å": {"Li": {"a": 0.137, "b": 0.125, "c": 0.115}, "Fe": {"a": 0.099, "b": 0.104, "c": 0.082}, "N": {"a": 0.11, "b": 0.11, "c": 0.088}}}, "structure": {"cell": {"a": 5.173, "b": 5.768, "c": 6.706, "alpha": 89.96, "beta": 69.53, "gamma": 65.23}, "sites": [["Li", "2i", 0.0342, 0.3664, 0.3607], ["Li", "2i", 0.0845, 0.3395, 0.8597], ["Li", "2i", 0.1728, 0.9319, 0.0874], ["Li", "2i", 0.2212, 0.8885, 0.5591], ["Fe", "2i", 0.4843, 0.5044, 0.1783], ["N", "2i", 0.0961, 0.725, 0.3462], ["N", "2i", 0.14, 0.7069, 0.8381]], "relaxed_in": "r²SCAN", "starting_structure": "a calculated one from the Materials Project"}, "ground_state": {"method": "r²SCAN", "program": "dft", "energy_above_hull_meV_per_atom": 103, "magnetic_order": "antiferromagnetic"}, "notes_on_the_results": {"notes": ["The zone's boundary is listed only where a wave doubles the cell. The softest mode there has 64% of its kinetic energy on Fe, 19% on N and 17% on Li, and moves the atoms mostly along a.", "The forces are those of its calculated antiferromagnetic order at 0 K.", "The remaining notes are on the crystal's structure and ground state.", "The crystal's relaxation began in space group Immm with 7 atoms in the primitive cell, and didn't keep that symmetry.", "Against the structure on which the magnetic orders were first compared, the lowest one's relaxation strains the crystal by up to 9.1% and shifts atoms by up to 0.77 Å.", "Without a U, the gap in r²SCAN of a compound with moments on an open d shell can be several times too narrow."]}, "run_times": {"this_property": ["r²SCAN single point, 190 runs (spin-polarised): from 20 s (28 atoms, 192 k-points) to 4.2 min (56 atoms, 96 k-points) on 16 vCPUs, summing to 5.5 h.", "PBEsol+U single point, 4 runs (28 atoms, spin-polarised): from 14 s (144 k-points) to 30 s (120 k-points) on 16 vCPUs, summing to 85 s.", "PBEsol+U search for the lowest filling of the orbitals (28 atoms, 8 k-points, spin-polarised, light settings): 60 s on 4 vCPUs (Intel Xeon).", "PBEsol+U relaxation (28 atoms, 60 k-points, spin-polarised, 7 steps): 61 s on 16 vCPUs (Intel Xeon).", "PBEsol+U single point with band energies, 3 runs (28 atoms, 120 k-points, spin-polarised): from 30 s (bands at 60 k-points) to 55 s (bands at 216 k-points) on 16 vCPUs (Intel Xeon), summing to 2.0 min.", "PBEsol+U DFPT permittivity and Born charges with their ground state (28 atoms, 120 k-points, 480-point k-mesh for the field's response in a reduced basis, spin-polarised): 8.0 min on 32 vCPUs (AMD EPYC).", "phonopy, phonon spectrum and thermal properties from given force constants (14 atoms): 7 s on 4 vCPUs (AMD EPYC).", "phonopy, phonon density of states from given force constants (14 atoms): 4 s on 4 vCPUs (AMD EPYC).", "phonopy, phonon dispersion from given force constants (14 atoms): 2 s on 4 vCPUs (AMD EPYC).", "Together these used 93 vCPU-hours."]}}